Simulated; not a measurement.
{"formula": "HfNiGa", "space_group": "P-62m", "property": "barrier to an atom's migration", "of": {"atom": "Ga", "mechanism": "interstitial", "path": "the easiest that leads in all three directions"}, "method": {"name": "r²SCAN in a supercell, on paths from nudged elastic bands in the learned potential PET-MAD", "program": "The DFT code, with UPET 0.3.1 and ASE 3.30 for the paths", "known_error": ""}, "notes": ["The barrier is the least energy, above the lowest form of one isolated interstitial, at which the hops that were found join into one network in three directions. The energy to make the interstitial, its binding to other defects, and zero-point motion are left out.", "The supercell has 54 atoms and repeats every 9.6 Å, with the crystal's lattice held. The interstitial is neutral, since the crystal is a metal.", "The potential's own figures and the hops' lengths come from structures that the learned potential PET-MAD relaxed and DFT didn't. The potential was trained on r²SCAN.", "The search follows a limited number of forms and hops, and can miss a lower path.", "Fixed settings of the search for hops, unless a run says otherwise: BFGS relaxes the defect's forms to 0.015 eV/Å or for 150 steps, whichever comes first. Each hop is first relaxed halfway along, in up to 5 of the roomiest ways past the atoms in between. Only hops that may bear on a barrier, and a few more, get a band, by one of those ways. Another way gets one only if its middle lies below that band's top, so a lower way can be missed. A band starts with 5 to 9 images between its ends, and has springs of 1 eV/Å² and the improved tangent. FIRE moves it to 0.3 eV/Å or for 25 steps, and then, with its top image climbing and looser limits for the others, to 0.04 eV/Å or for 80 steps. A band that passes a resting place is split there. A top image that hasn't settled is then moved on its own, by BFGS. A hop is given up if its ends relax to other places, if over 0.12 eV/Å is left on its top image, or if an atom jumps over 2.2 Å between images. In a larger cell BFGS relaxes each form and saddle to 0.01 eV/Å or for 110 steps, with a saddle kept from moving along its unstable mode, or along its band if none is found. It counts as lost there if its fastest atom's distance to one of its 4 nearest neighbours changes by over 0.3 Å. Any band still running 120 minutes into the search is stopped, and so is any relaxation at 180 minutes.", "Fixed settings of the denser bands in PET-MAD: up to 12 hops that still have no saddle, and may decide the easiest path or the barrier that was asked for, get such bands from two starts, and keep the lower. Those have 7 to 35 images between their ends, whatever number the run has set, and springs of 5 eV/Å². FIRE moves them whole for up to 250 steps, and only then do their top images climb, by BFGS. They are given up 220 minutes into the search, and in this potential the search's other two limits on time are 180 minutes longer than usual.", "Fixed settings of DFT's correction of a hop: it takes up to 10 quasi-Newton steps, which start from the potential's force constants and move no atom over 0.2 Å. They end once the next is predicted to change the energy by under 0.02 eV, or 0.06 after the last that is allowed, and that change is added. A saddle whose first forces reach 0.15 eV/Å (rms) is also tested by a step off it, if any step is left.", "The values leave out spin–orbit coupling."], "caution": "Some of these results are doubtful; see the notes after them.", "structure": {"cell": {"a": 6.822, "c": 3.386}, "sites": [["Hf", "3f", 0.4018, 0, 0], ["Ni", "1a", 0, 0, 0], ["Ni", "2d", "1/3", "2/3", 0.5], ["Ga", "3g", 0.7396, 0, 0.5]], "relaxed_in": "r²SCAN", "starting_structure": "a calculated one from the Materials Project"}, "values": {"barrier_in_all_three_directions_eV": 0.63, "hops_calculated_in_DFT": [{"between": "form A and form C", "length_Å": 2.02, "saddle_above_the_lowest_form_eV": 0.63}], "energy_above_the_lowest_form_eV": {"form A": 0.0, "form B": 0.1, "form C": 0.3}, "neighbours_of_the_moving_atom": {"at_the_limiting_saddle": "2 Ni at 2.21 Å, 3 Hf at 2.44 to 2.80 Å and 2 Ga at 2.50 to 2.54 Å", "nearest_other_atom_there": "Ni at 3.07 Å", "nearest_Ni_there_had_they_not_moved": "1.82 to 1.88 Å"}, "by_the_learned_potential_alone": {"barrier_in_all_three_directions_without_size_correction_eV": 0.51, "energies_along_the_limiting_hop_without_size_correction_eV": [0.0, 0.09, 0.31, 0.45, 0.51, 0.45, 0.41], "limiting_hop_bows_by_Å": 0.2}}, "ground_state": {"method": "r²SCAN", "program": "dft", "energy_above_hull_meV_per_atom": 0, "magnetic_order": "none"}, "notes_on_the_results": {"notes": ["In PET-MAD the perfect supercell is slightly unstable: relaxed from small random shifts, its atoms end up to 0.17 Å from their sites, and its energy falls by 2.2 meV per atom, or 0.12 eV in all. The hops are those of the distorted supercell, with one of each kind standing for the rest.", "As the potential relaxes it in this supercell, without DFT, the interstitial can rest in several forms. Form A is at (0.20, 0.32, 0.06), with 3 Ni at 2.24 to 2.53 Å, 2 Ga at 2.30 to 2.37 Å and 2 Hf at 2.48 to 2.60 Å. Form B, which is 0.09 eV higher, is at (0.00, 0.00, 0.31), with 2 Ni at 2.15 to 2.33 Å and 3 Ga at 2.32 Å (1 atom of Ni has moved 1.1 Å). Form C, which is 0.41 eV higher, is at (0.33, 0.67, 0.06), with 2 Ni at 2.12 to 2.18 Å and 3 Hf at 2.53 Å.", "The path also needs 1 other kind of hop, with a lower saddle, which this calculation left to the potential. As the potential relaxes it, form A has equivalent places 0.4 Å apart, which the search counts as one. No saddle was sought for the step between them, so if the path needs that step, the barrier may be higher.", "The barrier isn't corrected for the strain between the defect and its periodic copies, which is often worth 0.1 eV. The potential's correction, from a cell of 216 atoms (15.2 Å), wasn't applied, since its energies shift there against each other by up to 0.27 eV, which is more than strain would explain, so the cell's size may matter more than usual. The potential's own barrier is about the same in both cells, at 0.51 and 0.50 eV.", "On the potential's interstitial and saddle, r²SCAN found forces of 0.14 eV/Å (rms). Relaxing them in r²SCAN moved atoms by up to 0.13 Å. That took 1 step for the interstitial and 1 step for the saddle.", "Of 10 candidate hops, the potential has a finished band for 9. With no correction for the cell's size, it has the limiting hop's top at 0.51 eV. The lowest hops that this calculation left to the potential are one from form A to form A, in which 2 atoms move together, by 2.04 and 1.65 Å, with its top at 0.07 eV; one from form B to form B, of 1.29 Å along c, at 0.50 eV; one from form A to form B, in which 2 atoms move together, by 1.89 and 1.65 Å, at 0.54 eV. Those with no finished band include one from form A to form A, of 2.36 Å along ⟨1 −1 0⟩, whose roughly relaxed middle lies at 1.16 eV.", "The easiest path, which crosses the crystal along c, takes 0.02 eV, by a calculation that rests partly on structures which only the potential relaxed.", "In the supercell the potential has 0.07 eV for the saddle that limits its own easiest path, and on the same structures, with no atom moved, a second potential, PET-OMat, has 0.06 eV."]}, "run_times": {"this_property": ["The learned potential PET-MAD, relaxations and nudged elastic bands for an interstitial's hops, then single points of the smaller cell in PET-OMat (55 atoms, at least 9 paths, minima and saddles relaxed again with 217 atoms): 21 min on 16 vCPUs (AMD EPYC).", "The learned potential PET-MAD, finite-difference Hessian to precondition DFT's steps, 4 runs (55 atoms): 46 to 49 s each on 4 vCPUs (AMD EPYC), summing to 3.2 min.", "r²SCAN single point, 8 runs (55 atoms, 72 k-points): 82 s to 3.6 min each on 16 vCPUs (AMD EPYC), summing to 23 min.", "Together these used 12 vCPU-hours."]}}